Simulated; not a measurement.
{"formula": "YCuZnP2", "space_group": "P3m1", "property": "effective masses", "method": {"name": "r²SCAN without spin–orbit coupling or phonons, as the bare bands' conductivity masses, averaged over each edge's carriers at 300 K", "program": "The DFT code and BoltzTraP2 26.3.1"}, "notes": ["A carrier's mass is the harmonic mean over directions.", "The distance to the next band is the least at one k-point, among the states within 0.1 eV of the edge.", "Spin–orbit coupling splits a degenerate valence top, and can make the holes' density-of-states mass lighter."], "caution": "Some of these results are doubtful; see the notes after them.", "values": {"electron_mass_mₑ": 0.38, "electron_masses_by_direction_mₑ": {"in the ab plane": 0.4, "along c": 0.34}, "electron_density_of_states_mass_mₑ": 1.1, "effective_density_of_conduction_states_at_300_K_per_cm3": 2.9e+19, "conduction_bottom_at": "L", "distance_to_the_next_conduction_band_eV": 1.7, "hole_mass_mₑ": 0.27, "hole_masses_by_direction_mₑ": {"in the ab plane": 0.22, "along c": 0.53}, "hole_density_of_states_mass_mₑ": 0.51, "effective_density_of_valence_states_at_300_K_per_cm3": 9.1e+18, "valence_top_at": "Γ", "distance_to_the_next_valence_band_eV": 0.0}, "structure": {"cell": {"a": 3.954, "c": 6.54}, "sites": [["Y", "1a", 0, 0, 0], ["Cu", "1b", "1/3", "2/3", 0.3443], ["Zn", "1c", "2/3", "1/3", 0.6078], ["P", "1b", "1/3", "2/3", 0.7277], ["P", "1c", "2/3", "1/3", 0.2415]], "relaxed_in": "r²SCAN", "starting_structure": "a calculated one from the Materials Project"}, "ground_state": {"method": "r²SCAN", "program": "dft", "energy_above_hull_meV_per_atom": 0, "magnetic_order": "none"}, "notes_on_the_results": {"notes": ["Two bands meet at the valence top.", "The gap of these bands, 0.18 eV, is well under HSE06's with spin–orbit coupling, 0.49, so a light band's mass is probably too light.", "The remaining notes are on the crystal's structure and ground state.", "In r²SCAN, a gap as narrow as this crystal's is often half the real one, or less."], "on_the_method": {"known_error": "These bands' gap is far from HSE06's, which our tests don't cover, and a light band's mass can then be off by a factor of two or more."}}, "run_times": {"this_property": ["r²SCAN single point with band energies, 5 runs (5 atoms, 288 k-points): from 8 s (bands at 82 k-points) to 17 s (bands at 320 k-points) on 4 vCPUs (AMD EPYC), summing to 63 s.", "BoltzTraP2, band interpolation and Boltzmann transport (5 atoms, 4 bands, 555 irreducible k-points): 10 s on 4 vCPUs (Intel Xeon).", "Together these used 4.9 vCPU-minutes."]}}